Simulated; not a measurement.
{"material": "amorphous SiO₂/largely crystalline HfO₂ with an oxide layer of 50% Ba and 50% Yb", "family": "dipole layers between amorphous silica and largely crystalline hafnia", "design": {"dopant": "Ba", "codopant": "Yb", "share": 50}, "added_cations_1e14_per_cm2": {"Ba": 3.63, "Yb": 3.63}, "method": "Learned potentials made this structure. NEP89 quenched the two films, and PET-MAD relaxed them, and then, with every mass set to 25 u, melted the middle of the stack at 5000 K, held it at 3200 K for 4.5 ps, cooled it to 1400 K in 9 ps and then to 100 K, and relaxed it. r²SCAN in VASP at 420 eV (PAW, Γ point, dipole correction) then relaxed it for up to 12 steps, towards 0.12 eV/Å. Atoms tagged 0 stayed where the potentials put them, and those tagged 2 moved as one body. A threshold shift is the vacuum step of a blank, which is the same stack with a layer of HfO₂, less this stack's. The learned potential is poor for open 4f shells, so it melted Lu in place of Yb, and only the DFT relaxation tells the two apart. There Yb is trivalent, with its 4f electrons held in the core, so their levels are left out of the gap. Our DFT code has no PAW file of Eu, Gd or Yb with 4f in the core, so VASP calculated these cells. The undoped ones are our DFT code's.", "check_against_measurements": "This method missed its check: for six elements, differences between mean shifts were 0.32 V off, where 0.25 was allowed and predicting no change gives 0.44. That supports a large change's direction, and not its size. The other quantities are unchecked. No measured shift was compared for Ba. No measured shift was compared for Yb.", "limits": "There is no silicon channel, gate metal or fixed charge, and the layer was put at the interface by hand. The potentials have no explicit long-range electrostatics. PET-MAD's energies favour large dipoles more than r²SCAN's do, so it probably exaggerates differences between layers. The slab's free faces can set its gap. The melt's height is fixed by an assumed volume for each oxide, which the added thickness mostly repeats.", "note": "This is one small glass. Its step scatters from glass to glass by 0.6 to 1.2 V, depending on the layer, so only the mean of many is a prediction. A state's shares are of its weight inside VASP's PAW spheres, and another division would give other shares.", "zero_of_the_shifts": "The blank only adds HfO₂ to HfO₂, which should shift nothing, yet its vacuum step lies 0.26 ± 0.05 V from that of the stack with no layer, for an unknown cause. So the zero of these shifts is unsure by about that much, and those from the blank were mostly more negative than the measured ones.", "threshold_shift_of_all_cells_V": {"mean": -0.922, "standard_error": 0.08, "cells": 127, "mean_from_the_stack_with_no_layer": -0.654}, "r2SCAN": {"vacuum_step_hafnia_less_silica_eV": -0.89, "slab_gap_eV": 4.328, "highest_filled_state_shares": {"Si": 0.0, "O": 0.9, "Hf": 0.06, "Yb": 0.04, "Ba": 0.01}, "lowest_empty_state_shares": {"Si": 0.0, "O": 0.14, "Hf": 0.86, "Yb": 0.0, "Ba": 0.0}, "threshold_shift_V": -0.351, "largest_force_left_eV_per_angstrom": 0.207, "dopants": {"Ba": {"effective_coordination_number": 5.81, "oxygen_bond_angstrom": 2.734, "share_of_its_oxygens_on_Si": 0.61, "share_of_its_oxygens_on_Hf": 0.57}, "Yb": {"effective_coordination_number": 4.74, "oxygen_bond_angstrom": 2.159, "share_of_its_oxygens_on_Si": 0.57, "share_of_its_oxygens_on_Hf": 0.36}}, "Si_O_Si_bridges": 41, "oxygens_on_one_Si": 15, "O_O_bonds": 0}, "structure_from_the_learned_potentials": {"cell_angstrom": [10.5, 10.5, 29.0], "elements": "Si Si O O O O Si Si O Si Si Si O O Si O O O O O Si Si Si O Si Si O O Si Si O Si O O O O O Si Si O O O O O O O O O O O Si O Si O O O Si O O O Si O O O O O O O O Si Si O O O O O Hf Hf Hf O O O Hf O O O O O Hf O Hf O Hf O O O O Hf O O Hf O Hf Hf Hf O O Hf Hf O Hf O O O O O Hf O O O O O Hf Hf Hf O Hf O Hf O O O O O O Hf O O O O O Hf O Hf O Yb O O Ba O O Yb Ba O O O O O Yb Ba Yb Ba", "tags": "111011101000100000101010100111110001000011100110010010100101111001100101112111111212122221212121122212221112112222121112212121122211112222221121111111111111111111", "positions_angstrom": [[1.238, 1.622, 11.094], [8.441, 0.677, 8.983], [1.86, 5.667, 9.385], [2.651, 1.291, 7.0], [1.828, 9.657, 15.791], [7.496, 8.164, 9.99], [5.689, 5.846, 13.979], [8.625, 1.405, 5.89], [7.27, 5.999, 11.221], [2.862, 2.906, 6.93], [1.826, 6.92, 8.283], [10.411, 3.842, 5.841], [2.23, 4.594, 13.291], [6.499, 3.457, 7.164], [7.624, 4.631, 7.208], [4.256, 3.054, 6.009], [7.015, 5.874, 6.384], [8.949, 10.359, 5.468], [8.618, 8.087, 12.077], [7.37, 8.236, 5.342], [8.652, 1.463, 11.717], [3.783, 0.12, 7.038], [2.446, 4.153, 9.706], [3.461, 9.398, 6.006], [7.076, 7.525, 11.942], [7.291, 8.768, 8.548], [8.755, 1.414, 7.534], [8.267, 2.679, 12.707], [8.258, 0.784, 15.922], [8.508, 5.657, 10.073], [9.83, 0.627, 15.478], [3.615, 4.428, 12.53], [2.096, 7.242, 5.137], [6.136, 8.044, 7.658], [7.091, 1.838, 5.404], [9.802, 4.958, 13.858], [9.135, 4.276, 6.754], [0.604, 6.722, 5.624], [6.324, 7.329, 6.195], [3.176, 3.6, 8.389], [1.38, 3.026, 10.253], [2.263, 1.637, 12.391], [8.378, 1.821, 10.115], [7.843, 4.937, 8.772], [9.776, 2.42, 5.259], [5.844, 8.563, 11.832], [1.441, 8.334, 8.95], [1.421, 3.504, 6.424], [3.222, 7.095, 7.46], [9.525, 6.948, 9.89], [3.409, 7.758, 5.982], [8.639, 8.682, 7.589], [3.81, 1.512, 12.914], [4.869, 7.239, 5.473], [2.919, 8.772, 11.081], [10.0, 7.893, 5.36], [8.78, 8.806, 5.941], [1.569, 0.359, 10.144], [7.026, 10.352, 8.796], [9.334, 4.683, 11.048], [9.253, 8.505, 10.575], [4.72, 0.669, 11.873], [10.314, 1.478, 11.834], [5.224, 0.85, 6.813], [3.758, 9.966, 8.498], [8.082, 2.124, 16.855], [3.487, 4.373, 10.908], [0.204, 5.249, 5.004], [0.657, 6.54, 7.242], [1.592, 9.221, 10.309], [5.748, 2.313, 6.292], [9.331, 9.952, 9.681], [1.201, 6.071, 20.345], [6.142, 2.529, 20.356], [7.92, 2.542, 23.991], [9.389, 6.373, 19.376], [7.611, 5.81, 18.641], [4.872, 4.38, 19.9], [4.892, 7.853, 19.605], [4.406, 8.172, 17.549], [0.749, 0.871, 18.006], [2.67, 6.047, 23.984], [0.304, 7.805, 19.678], [10.362, 2.545, 23.934], [2.84, 3.198, 16.475], [7.922, 6.041, 23.986], [2.663, 9.546, 23.988], [10.315, 7.798, 21.977], [9.066, 7.794, 23.563], [0.81, 8.014, 17.765], [6.479, 9.542, 22.463], [0.809, 2.506, 20.23], [9.067, 0.791, 23.566], [3.629, 2.764, 19.621], [7.593, 4.289, 22.174], [5.467, 9.152, 15.119], [3.819, 9.466, 19.922], [3.814, 0.793, 23.564], [5.066, 0.792, 21.979], [7.595, 0.79, 22.177], [8.255, 4.591, 12.842], [5.066, 7.791, 21.977], [3.814, 7.795, 23.56], [3.816, 4.294, 23.565], [10.437, 0.654, 19.909], [1.08, 4.179, 18.188], [4.973, 6.112, 15.393], [1.23, 6.047, 22.457], [7.564, 9.778, 18.808], [6.79, 7.867, 18.546], [6.48, 6.041, 22.462], [7.594, 7.793, 22.175], [5.066, 4.292, 21.98], [10.317, 0.793, 21.978], [1.105, 9.58, 20.392], [10.362, 6.046, 23.931], [0.268, 9.803, 16.837], [8.525, 1.079, 19.552], [3.907, 6.035, 19.314], [2.344, 7.797, 22.169], [2.345, 0.796, 22.172], [6.288, 9.628, 20.351], [6.479, 2.539, 22.464], [7.382, 2.512, 18.704], [1.227, 9.547, 22.458], [9.475, 9.324, 19.142], [4.687, 0.73, 19.746], [10.358, 9.547, 23.933], [1.23, 2.545, 22.46], [2.668, 2.546, 23.989], [6.175, 0.767, 18.308], [6.108, 4.158, 18.283], [8.662, 3.988, 19.142], [7.102, 0.942, 14.846], [5.104, 9.542, 23.931], [9.067, 4.29, 23.561], [5.11, 2.542, 23.937], [5.112, 6.046, 23.937], [7.915, 9.542, 23.996], [2.344, 4.295, 22.174], [6.299, 5.965, 20.309], [0.017, 4.496, 19.782], [10.316, 4.291, 21.975], [2.257, 2.432, 18.14], [7.838, 0.182, 12.152], [6.172, 7.646, 16.362], [4.36, 3.054, 13.028], [4.075, 0.871, 14.368], [0.77, 6.328, 12.168], [6.825, 6.956, 13.521], [8.18, 9.852, 16.806], [6.13, 10.234, 13.41], [2.628, 6.084, 16.955], [0.304, 8.753, 11.202], [6.58, 4.497, 14.024], [3.581, 0.831, 17.934], [4.585, 5.7, 12.8], [7.588, 6.097, 16.773], [4.632, 9.667, 10.373], [0.67, 2.866, 14.557], [3.837, 9.966, 16.26], [5.438, 2.954, 15.726]]}, "structure_after_r2SCAN": {"cell_angstrom": [10.5, 10.5, 29.0], "elements": "Si Si O O O O Si Si O Si Si Si O O Si O O O O O Si Si Si O Si Si O O Si Si O Si O O O O O Si Si O O O O O O O O O O O Si O Si O O O Si O O O Si O O O O O O O O Si Si O O O O O Hf Hf Hf O O O Hf O O O O O Hf O Hf O Hf O O O O Hf O O Hf O Hf Hf Hf O O Hf Hf O Hf O O O O O Hf O O O O O Hf Hf Hf O Hf O Hf O O O O O O Hf O O O O O Hf O Hf O Yb O O Ba O O Yb Ba O O O O O Yb Ba Yb Ba", "tags": "111011101000100000101010100111110001000011100110010010100101111001100101112111111212122221212121122212221112112222121112212121122211112222221121111111111111111111", "positions_angstrom": [[1.298, 1.658, 11.106], [8.444, 0.688, 8.978], [1.872, 5.685, 9.386], [2.651, 1.291, 7.0], [2.075, 9.738, 15.685], [7.459, 8.189, 10.003], [5.789, 5.896, 13.984], [8.625, 1.405, 5.89], [7.294, 6.028, 11.193], [2.862, 2.906, 6.93], [1.826, 6.92, 8.283], [10.411, 3.842, 5.841], [2.277, 4.672, 13.195], [6.499, 3.457, 7.164], [7.624, 4.631, 7.208], [4.256, 3.054, 6.009], [7.015, 5.874, 6.384], [8.949, 10.359, 5.468], [8.674, 8.105, 12.044], [7.37, 8.236, 5.342], [8.717, 1.515, 11.682], [3.783, 0.12, 7.038], [2.502, 4.196, 9.716], [3.461, 9.398, 6.006], [7.12, 7.564, 11.912], [7.291, 8.768, 8.548], [8.755, 1.414, 7.534], [8.229, 2.727, 12.62], [8.508, 0.871, 15.761], [8.53, 5.69, 10.044], [10.072, 0.666, 15.299], [3.689, 4.516, 12.484], [2.096, 7.242, 5.137], [6.136, 8.044, 7.658], [7.091, 1.838, 5.404], [9.823, 4.982, 13.806], [9.135, 4.276, 6.754], [0.604, 6.722, 5.624], [6.324, 7.329, 6.195], [3.176, 3.6, 8.389], [1.464, 3.078, 10.304], [2.339, 1.632, 12.39], [8.408, 1.851, 10.083], [7.843, 4.937, 8.772], [9.776, 2.42, 5.259], [5.894, 8.616, 11.872], [1.456, 8.35, 8.93], [1.421, 3.504, 6.424], [3.222, 7.095, 7.46], [9.516, 7.005, 9.828], [3.409, 7.758, 5.982], [8.639, 8.682, 7.589], [3.912, 1.577, 12.833], [4.869, 7.239, 5.473], [2.974, 8.812, 11.036], [10.0, 7.893, 5.36], [8.78, 8.806, 5.941], [1.591, 0.401, 10.131], [7.026, 10.352, 8.796], [9.385, 4.746, 11.025], [9.301, 8.552, 10.554], [4.807, 0.757, 11.755], [10.366, 1.561, 11.827], [5.224, 0.85, 6.813], [3.758, 9.966, 8.498], [8.424, 2.234, 16.681], [3.603, 4.472, 10.855], [0.204, 5.249, 5.004], [0.657, 6.54, 7.242], [1.641, 9.262, 10.274], [5.748, 2.313, 6.292], [9.351, 9.968, 9.64], [1.531, 6.276, 20.162], [6.502, 2.732, 20.174], [8.256, 2.747, 23.797], [9.7, 6.542, 19.283], [7.961, 5.986, 18.481], [5.241, 4.57, 19.727], [5.237, 8.049, 19.456], [4.712, 8.346, 17.446], [1.051, 1.033, 17.824], [3.006, 6.252, 23.791], [0.586, 7.991, 19.552], [10.697, 2.75, 23.74], [3.029, 3.269, 16.286], [8.258, 6.246, 23.792], [2.999, 9.751, 23.794], [10.651, 8.003, 21.783], [9.402, 7.999, 23.37], [1.078, 8.159, 17.643], [6.815, 9.747, 22.27], [1.152, 2.683, 20.042], [9.403, 0.996, 23.372], [3.993, 2.976, 19.398], [7.928, 4.494, 21.98], [5.668, 9.24, 15.012], [4.183, 9.682, 19.768], [4.149, 0.998, 23.37], [5.401, 0.997, 21.785], [7.93, 0.995, 21.984], [8.283, 4.628, 12.791], [5.402, 7.996, 21.783], [4.149, 8.0, 23.367], [4.152, 4.499, 23.372], [10.745, 0.841, 19.731], [1.427, 4.365, 18.054], [5.183, 6.239, 15.425], [1.566, 6.252, 22.264], [7.88, 9.968, 18.642], [7.109, 8.044, 18.409], [6.816, 6.246, 22.269], [7.929, 7.998, 21.982], [5.401, 4.498, 21.787], [10.653, 0.998, 21.784], [1.413, 9.777, 20.212], [10.698, 6.251, 23.737], [0.513, 9.921, 16.706], [8.846, 1.266, 19.37], [4.268, 6.227, 19.199], [2.679, 8.002, 21.976], [2.681, 1.002, 21.978], [6.626, 9.83, 20.185], [6.815, 2.744, 22.27], [7.735, 2.705, 18.516], [1.563, 9.752, 22.265], [9.794, 9.526, 18.965], [5.031, 0.936, 19.573], [10.693, 9.752, 23.739], [1.566, 2.75, 22.267], [3.004, 2.751, 23.796], [6.505, 0.966, 18.141], [6.471, 4.349, 18.11], [9.031, 4.164, 18.909], [7.296, 1.017, 14.746], [5.44, 9.747, 23.737], [9.403, 4.496, 23.367], [5.446, 2.747, 23.744], [5.448, 6.251, 23.743], [8.251, 9.748, 23.802], [2.68, 4.5, 21.98], [6.656, 6.144, 20.146], [0.343, 4.693, 19.621], [10.652, 4.496, 21.782], [2.54, 2.578, 18.002], [7.967, 0.184, 12.085], [6.493, 7.794, 16.242], [4.416, 3.128, 12.961], [4.286, 0.92, 14.264], [0.764, 6.401, 12.188], [6.94, 6.97, 13.492], [8.414, 9.952, 16.656], [6.244, 10.342, 13.329], [2.914, 6.29, 16.917], [0.347, 8.798, 11.168], [6.636, 4.521, 13.999], [3.899, 1.012, 17.771], [4.649, 5.776, 12.834], [7.993, 6.319, 16.628], [4.696, 9.681, 10.352], [0.806, 3.021, 14.602], [4.074, 10.051, 16.165], [5.591, 2.95, 15.694]]}, "run_times": ["melt and quench of 2 cells with the learned potential PET-MAD, 64 runs (162 atoms): 2,030 to 5,521 s each on 4 vCPUs (AMD EPYC, Intel Xeon).", "r²SCAN relaxation in VASP, 128 runs (162 atoms): 865 to 6,816 s each on 16 vCPUs (AMD EPYC, Intel Xeon).", "HSE06 single point in VASP, 4 runs (162 atoms): 1,138 to 2,024 s each on 16 vCPUs (AMD EPYC, Intel Xeon)."]}